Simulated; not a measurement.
{"formula": "Sr3AuSn3Bi2", "space_group": "P-62m", "property": "optical response and colour of a metal", "method": {"name": "r²SCAN+rVV10", "program": "dft", "known_error": "In our tests on 21 metals, its reflectance near 633 nm missed the measured one by 4 percentage points in the median, but by 19 to 28 in copper, TiN and AuAl₂, and in an earlier test by 38 in VN."}, "notes": ["The spectrum is that of independent particles, without local fields or spin–orbit coupling. The free electrons' damping isn't calculated, but taken as 0.1 eV. The transitions between bands are smeared by 0.1 eV, and their lifetimes, which would smooth peaks and dips, are left out.", "A reflectance is a flat surface's at normal incidence, and the colour is that of its mirror reflection in daylight. They and ε are means over polarisations. The film is free-standing and has that mean ε, and the sunlight is AM1.5G. The sphere is far smaller than the wavelength, and a value for a range is a mean over photon energy. The dip is the lowest clear local minimum from 390 to 750 nm, and its place is only rough.", "The lowest plasmon is taken as the first energy at which ε₁ rises through zero with an ε₂ under 2, or under 5 if that zero is sharp. The strongest peak of energy loss can lie far higher. Over 8 eV ε₁ often grazes zero, so the plasmon can be many eV wide, and another zero could have counted. Its energy hasn't been tested against measurement."], "structure": {"cell": {"a": 8.346, "c": 4.55}, "sites": [["Sr", "3f", 0.3912, 0, 0], ["Au", "1a", 0, 0, 0], ["Sn", "3g", 0.7739, 0, 0.5], ["Bi", "2d", "1/3", "2/3", 0.5]], "relaxed_in": "r²SCAN+rVV10", "starting_structure": "a calculated one from the Alexandria database"}, "values": {"unscreened_plasma_energy_of_free_electrons_eV": 4.18, "least_unscreened_plasma_energy_over_polarisations_eV": 3.65, "polarisation_of_plasmon_and_onset": "across c", "lowest_plasmon_eV": 11.0, "interband_onset_eV": null, "reflectance_percent": {"450 nm": 59, "550 nm": 49, "633 nm": 47, "650 nm": 46}, "permittivity_at_633_nm": {"ε1": 3.2, "ε2": 16}, "dip_in_reflectance": {"wavelength_nm": 740, "reflectance_percent": 44}, "interband_ε2": {"0.5 eV": 50, "0.75 eV": 32, "1 eV": 30, "1.25 eV": 16, "1.5 eV": 12, "2 eV": 16, "3 eV": 11, "5 eV": 6.7}, "colour_CIELAB": {"L*": 76, "a*": -1, "b*": -8, "C*": 8}, "sunlight_absorbed_by_an_opaque_piece_percent": 43, "daylight_through_a_10_nm_film_percent": 24, "width_of_hyperbolic_range_eV": 0.0, "absorption_of_a_small_sphere_in_water_um2_per_um3": {"400 to 700 nm": 15, "700 to 1350 nm": 8.7}, "mean_interband_ε2_from_800_to_2500_nm": 26}, "ground_state": {"method": "r²SCAN+rVV10", "program": "dft", "energy_above_hull_meV_per_atom": 51, "magnetic_order": "none"}, "notes_on_the_results": {"notes": ["The free electrons' plasma energy is 4.18 eV (4.4 across c and 3.7 along c). The plasmon is given for light polarised across c, where the crystal conducts best. That polarisation's ε₁ first rises through zero at 1.69 eV, but with an ε₂ of 18 that is too damped to count as a plasmon. The lowest zero that is sharp, or has little loss, is the plasmon at 11.00 eV.", "Up to 8 eV, the mean ε₂ of the transitions between bands has a local peak of 21 at 2.4 eV. For light polarised across c, the ε₂ of the transitions between bands is already over 1 at 0.3 eV, the lowest energy that is looked at, so no onset is given. A clear window, in which it stays under 1 just above the plasmon, is looked for only where the plasmon lies under 5 eV.", "At 633 nm, by axis, ε is 0.46 + 18i across c and 8.8 + 10i along c. Depending on the polarisation, it reflects 52% across c and 37% along c, a contrast of 15 points.", "Between 0.5 and 5 eV, a small sphere of it in water absorbs with its most prominent peak at 1.52 eV, where its cross-section for each volume is 12 μm² per μm³ and ε is 2.7 + 7.1i for the polarisation that absorbs most. By 5 eV that cross-section has risen further, to 97. The sphere's plasmon needs ε₁ near −3.5 and a small ε₂.", "From 3.43 eV to 4.97 eV, ε₁ is negative for one polarisation and positive for another, and that is the widest of several such stretches. But to count as hyperbolic it has to be larger in size than ε₂ in both, and no such range is 0.05 eV wide. Within that stretch it comes nearest at 4.08 eV, where ε is −3.8 + 5.9i across c and 3.4 + 8.1i along c."]}, "run_times": {"this_property": ["r²SCAN+rVV10 single point with independent-particle optics (9 atoms, 270 k-points, 152 bands, k·p interpolation between the k-points): 1.8 min on 4 vCPUs (AMD EPYC)."]}}